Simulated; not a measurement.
{"formula": "CeCr2B6", "space_group": "Immm", "property": "relaxed structure and formation energy", "method": {"name": "r²SCAN", "program": "dft", "known_error": "On alloys and other crystals with few anions or none in our tests, it missed measured formation enthalpies by 0.05 eV per atom and volumes by 1.5% on average."}, "notes": ["A learned potential took the relaxation's first steps, and DFT finished it. No distortion of lower symmetry was looked for, except any that an order of spins or orbitals brings, so the crystal may be unstable against one.", "The hull is built from a list of measured and predicted phases of these elements, in the same method. Most of those were relaxed by a learned potential and then loosely by DFT, which in a few left the potential's cell as it was.", "In our tests the cohesive energies of 22 transition metals missed by 0.4 eV per atom on average, and a compound carries its elements' errors in proportion.", "The states at the Fermi level are averaged over about 0.1 eV.", "A label such as B1 counts that element's sites, in the structure's order.", "Our list of phases has no other structure of this formula, so none was compared.", "r²SCAN leaves the 4f electron of trivalent Ce at the Fermi level, which can make an insulator a metal. A partly filled 4f shell has several states in r²SCAN, and a calculation can end in one that is up to 0.1 eV per atom above the lowest. r²SCAN puts the magnetic metals Cr, Fe and Co too low in energy beside many of their compounds, so one that has been made can seem unstable, most of all where that element is among its competing phases. In our tests, the formation energies of CoSb, Co₂P, Zr₂Co, HfCo₂, FeGe, FeSi and Cr₃Si lay about 0.1 to 0.2 eV per atom above measured ones, but those of Pt's alloys with Cr or Fe (CrPt₃, FePt, FePt₃ and Fe₃Pt) lay about as far below."], "structure": {"cell": {"a": 3.061, "b": 6.516, "c": 8.306}, "sites": [["Ce", "2a", 0, 0, 0], ["Cr", "4j", 0.5, 0, 0.3454], ["B", "4h", 0, 0.1418, 0.5], ["B", "8l", 0, 0.2367, 0.3034]], "relaxed_in": "r²SCAN", "before_relaxation": {"source": "a calculated one from the Materials Project", "space_group": "Immm", "cell": {"a": 3.062, "b": 6.518, "c": 8.303}, "sites": [["Ce", "2a", 0, 0, 0], ["Cr", "4j", 0.5, 0, 0.3454], ["B", "4h", 0, 0.142, 0.5], ["B", "8l", 0, 0.2367, 0.3035]]}}, "values": {"formation_energy_eV_per_atom": -0.584, "energy_above_hull_meV_per_atom": 0, "cohesive_energy_eV_per_atom": 5.93, "band_gap_eV": 0.0, "states_at_fermi_level_per_eV_per_atom": 0.32, "unenhanced_sommerfeld_coefficient_mJ_per_K2_per_mol_of_atoms": 0.75, "density_g_per_cm3": 6.19, "volume_Å3_per_atom": 9.2, "magnetic_order": "none", "dimensions_of_bonding": 3, "is_polar": false, "nearest_neighbours_Å": {"B–B": 1.75, "Cr–B": 2.11, "Ce–B": 2.79}, "neighbours": {"Ce": "16 B (4 at 2.79, 8 at 2.82 and 4 at 2.95 Å), 2 Ce at 3.06 Å and 8 Cr (4 at 3.25 and 4 at 3.50 Å)", "Cr": "10 B (2 at 2.11 and 8 at 2.20 Å), 3 Cr (1 at 2.57 and 2 at 3.06 Å) and 4 Ce (2 at 3.25 and 2 at 3.50 Å)", "B1": "3 B (2 at 1.75 and 1 at 1.85 Å), 4 Cr at 2.20 Å and 2 Ce at 2.79 Å", "B2": "3 B (1 at 1.75 and 2 at 1.78 Å), 3 Cr (1 at 2.11 and 2 at 2.20 Å) and 3 Ce (2 at 2.82 and 1 at 2.95 Å)"}, "lowest_mixture_of_other_formulas": [{"formula": "CeB4", "space_group": "P4/mbm", "share_of_atoms": 0.556, "formation_energy_eV_per_atom": -0.666, "structure_is_from": "the Materials Project"}, {"formula": "CrB", "space_group": "I4_1/amd", "share_of_atoms": 0.444, "formation_energy_eV_per_atom": -0.424, "structure_is_from": "the Materials Project"}], "energy_above_that_mixture_meV_per_atom": -25}, "measured": ["Measured: volume 9.40 Å³/atom (diffraction)."], "notes_on_the_results": {"notes": ["The formation energy is relative to fcc Ce, antiferromagnetic bcc Cr and α-rhombohedral B.", "The relaxed crystal is itself among the listed phases, one from the Materials Project, and the Materials Project or the COD lists a sample in its space group.", "No lower state came from starting with parallel or opposed spins."]}, "run_times": {"relaxation_and_ground_state": ["r²SCAN single point, 11 runs (9 atoms): from 10 s (432 k-points, spin-polarised, light settings) to 57 s (375 k-points, spin-polarised, light settings) on 4 vCPUs, summing to 5.4 min.", "r²SCAN single point, 10 runs (18 atoms, spin-polarised, light settings): from 26 s to 70 s (both of those: 288 k-points) on 16 vCPUs (AMD EPYC), summing to 7.0 min.", "r²SCAN relaxation, 8 runs: from 19 s (9 atoms, 540 k-points, 6 steps) to 2.8 min (9 atoms, 432 k-points, spin-polarised, 12 steps) on 16 vCPUs (AMD EPYC), summing to 13 min.", "r²SCAN single point with band energies (9 atoms, 640 k-points, bands at 481 k-points): 12 s on 16 vCPUs (Intel Xeon).", "Together these used 5.7 vCPU-hours."]}}